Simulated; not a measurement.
{"title": "Co-reactant's ligand exchange, on hydroxylated α-Al₂O₃(0001), with 15.3 bridging OH per nm²: first Ta(NtBu)(NEt₂)₃ binds at O–H and loses NEt₂ as HNEt₂; and in this step H₂O replaces the grafted group's NEt₂ with OH, releasing HNEt₂", "sort": "co-reactant's ligand exchange", "process": "Steps of this sort occur in a co-reactant's half-cycle of atomic layer deposition. These molecules and this surface are one of many combinations that were calculated for comparison, and need not be a working process.", "equation": "O–Ta(NtBu)(NEt₂)₂* + H₂O → O–Ta(NtBu)(NEt₂)(OH)* + HNEt₂", "notation": "A star marks what is bound to the surface. The atoms before a grafted atom count the surface's hydrogens that its ligands have taken, and it may be bonded to more. NtBu is tert-butylimido and NEt₂ is diethylamido.", "surface": "hydroxylated α-Al₂O₃(0001), with 15.3 bridging OH per nm², carrying the product of O–H* + Ta(NtBu)(NEt₂)₃ → O–Ta(NtBu)(NEt₂)₂* + HNEt₂. Its Ta atom is bonded to one O and two OH of the face's own", "molecules": ["Ta(NtBu)(NEt₂)₃, (tert-butylimido)tris(diethylamido)tantalum (TBTDET)", "H₂O, water", "HNEt₂, diethylamine"], "series": [{"series": "on several surfaces: first Ta(NtBu)(NEt₂)₃ binds at X–H and loses NEt₂ as HNEt₂; and in this step H₂O replaces the grafted group's NEt₂ with OH, releasing HNEt₂", "what_changes": "the surface", "here": "hydroxylated α-Al₂O₃(0001), with 15.3 bridging OH per nm²"}], "method": {"slab": "The slab was cut from the bulk crystal, with 4 Al–O₃–Al layers, of which the lowest is held. Each outer Al was replaced by three H. Its back is bare and relaxed. The cell has r²SCAN+rVV10's own lattice constants. For this record DFT relaxed all but the 35 held atoms of the slab's 198 (Al₄₉TaC₁₂H₄₉N₃O₈₄), in a periodic cell of 12.58 by 12.58 Å at 120° (1.37 nm²) that is 27.5 Å high. Any DFT that went into making the slab beforehand, as for its lattice constants, was done in our DFT code, another plane-wave PAW code.", "dft": "Plane-wave PAW DFT in VASP 6.6.1, with a cutoff of 500 eV, the Γ point alone, Gaussian smearing of 0.01 eV and a dipole correction. Each gas is one molecule in a box, at the same cutoff. The PAW datasets are VASP's Al, C_GW_new, H_GW, N_GW_new, O_GW_new and Ta_sv_GW, whose projectors are applied in real space on slabs. Structures were converged on r²SCAN+rVV10's own forces, to 0.03 eV/Å unless a doubt says otherwise, by our optimiser, in which a learned potential only chooses the next point. Each energy is then a single point from a fresh start, with its total moment held at a whole number. Where a closed shell on a slab had orbitals that polarise easily, or a narrow gap, a start with opposed moments was tried too, and a triplet if that won, if the gap was narrow or, in r²SCAN+rVV10, if one atom had filled and empty levels close together. A molecule with a small gap was tried at other total moments. Other methods began from r²SCAN+rVV10's moments, and on a slab kept an open shell's total. The lowest state is given, and that search can miss a lower one. The values in HSE06-D3(BJ), rev-vdW-DF2 and RPBE are such single points on r²SCAN+rVV10's structures, and not those methods' own minima or saddles. RPBE has no dispersion term, so can put a state that dispersion binds, as it does a large adsorbed molecule, far too high. Short launches in RPBE start each run, seed its spins, and print the charges of r²SCAN+rVV10's orbitals, which they then hold still. Their energies and forces, of which VASP can warn, aren't used.", "search": "Paths were searched with the potential PET-MAD (PET-MAD-S 1.6, learned from r²SCAN without spin), with D3(BJ) added. From 8 choices of reacting atoms it relaxed 220 poses with the bonds half made, tried to climb from 33 of them to saddles, and drove the bonds from 20 other starts, and found 34 paths, repeats included. The choices were of these sorts: at the grafted Ta, with the molecule's hydrogen going straight to the NEt₂; at the grafted Ta, with the molecule's proton passed on by an OH bonded to two Al; at the grafted Ta, with the molecule's proton passed on by an OH bonded to two Al and one Ta. A second learned potential made 142 further searches for saddles and relaxed 200 poses of the adsorbed gas. 7 of the lowest paths were then tried in DFT. The record gives one that runs downhill from the gas if there is one, and otherwise the lowest, preferring those without side reactions. Each saddle has a negative curvature in DFT, and was followed down on both sides. A lower path, or another reaction altogether, may exist. Any barrier between the gas and the path's start wasn't searched for in DFT.", "zero_point_terms": "They are harmonic, from the vibrations of 18 atoms at and around the reacting bonds, with all the others held. Each is for r²SCAN+rVV10's own states, and needn't suit a method whose value is between others. None is given for a value whose free molecule isn't wholly among those atoms. DFT's are from central differences of 0.03 Å, which soften the turning of an X–H, so that a free H₂'s or HF's reads up to about 200i cm⁻¹. "}, "known_errors": ["This sort of step missed our check against measurements. Against 4 measured apparent activation energies, of silanes with silica's OH and of water with Al–CH₃, with zero-point terms added, r²SCAN+rVV10 was off by 0.27 eV on average (31% of their mean size), and too low in 2. On the same structures the error was 0.26 eV (30%) in HSE06-D3(BJ), 0.28 eV (33%) in rev-vdW-DF2, 0.48 eV (56%) in RPBE. Of 5 differences over 0.3 eV between those cases, r²SCAN+rVV10 had the right sign in 3, and was off by 0.45 eV (55%) on average. One reference was measured in supercritical CO₂, and one is our slope through two measured rates. No barrier of a metal precursor, or on a nitride, was checked. As a rough test of energies, one molecule's ligand exchanges in r²SCAN+rVV10 released this share of a whole cycle's measured heat, which includes the film's condensation: 72% for Al₂O₃. These checks, and any counts of repeated searches, are from calculations in our DFT code, another code. On our DFT code's structures for 81 cases, VASP's barriers and energies differed from that code's by a mean 0.016 eV in r²SCAN+rVV10 (1.4% of their mean size), by 0.009 eV or less in HSE06-D3(BJ) and RPBE (under 1%), and by 0.031 eV in rev-vdW-DF2 (3%). In the 38 quickest of 64 cases that were repeated whole, r²SCAN+rVV10's values differed by a median 0.013 eV (1%). But three of those searches ended with another path or site, and had values up to fourfold, or 1.5 eV, apart.", "In 97 random steps of this kind, searched with one potential, a second search with twice the tries found a path more than 0.1 eV lower, or one with no barrier, in 16, where barriers averaged 0.9 eV. Three slower ones hadn't ended, and neither search can find a mechanism that wasn't among its routes.", "In our DFT code, a finer k-mesh moved barriers and reaction energies by under 0.01 eV on average (under 1%), and by 0.17 eV at most.", "Energies are electronic ones, extrapolated to no smearing, with no zero-point, thermal or entropy terms and no spin–orbit coupling. They hold for this slab and coverage, and the slab's size wasn't varied for this case."], "doubts": ["Some of these results are doubtful; see the notes after them."], "reacting_bonds": {"site_and_mechanism": "at the grafted Ta, with the molecule's hydrogen going straight to the NEt₂", "bonds_to_form": ["H200–N171", "Ta154–O199"], "bonds_to_break": ["O199–H200"], "bonds_free_to_break_or_stay": ["Ta154–N171"]}, "outcome": "Two saddles were found on the path.", "values": [{"quantity": "barrier", "definition": "The energy of saddle 2 less that of the adsorbed complex. It's the path's largest rise from a minimum to a later saddle. The path itself starts 0.33 eV above the latter, and no barrier between those two was calculated.", "eV": {"r²SCAN+rVV10": 0.8, "HSE06-D3(BJ)": 0.91, "rev-vdW-DF2": 0.82, "RPBE": 0.88}, "agreement": "The slab's 3 methods with dispersion span 0.11 eV, or 14% of r²SCAN+rVV10's value.", "zero_point_term_to_add_eV": {"r²SCAN+rVV10": 0.02}}, {"quantity": "saddle's energy from the gas", "definition": "The energy of saddle 2 less that of the reactants apart. It's negative where the saddle lies below the gas's level.", "eV": {"r²SCAN+rVV10": 0.01, "HSE06-D3(BJ)": 0.18, "rev-vdW-DF2": 0.11, "RPBE": 0.67}, "agreement": "The slab's 3 methods with dispersion agree on the sign, and span 0.17 eV.", "zero_point_term_to_add_eV": {"r²SCAN+rVV10": 0.13}}, {"quantity": "reverse barrier", "definition": "The energy of saddle 2 less that of the path's end. It's the largest such rise on the way back from the path's end.", "eV": {"r²SCAN+rVV10": 0.43, "HSE06-D3(BJ)": 0.42, "rev-vdW-DF2": 0.38, "RPBE": 0.51}, "agreement": "The slab's 3 methods with dispersion span 0.05 eV, or 12% of r²SCAN+rVV10's value.", "zero_point_term_to_add_eV": {"r²SCAN+rVV10": -0.05}}, {"quantity": "adsorption energy", "definition": "The energy of the adsorbed complex less that of the reactants apart. It's negative where the gas binds. The value includes a change of the surface's own, in which O113–Ta154 parted. Only places near the reacting sites were searched.", "eV": {"r²SCAN+rVV10": -0.79, "HSE06-D3(BJ)": -0.74, "rev-vdW-DF2": -0.72, "RPBE": -0.21}, "agreement": "The slab's 3 methods with dispersion agree on the sign, and span 0.07 eV, or 9% of r²SCAN+rVV10's value. RPBE, without dispersion, has the same sign as r²SCAN+rVV10.", "zero_point_term_to_add_eV": {"r²SCAN+rVV10": 0.1}}, {"quantity": "reaction energy", "definition": "The energy of the products apart less that of the reactants apart. It's negative where the step releases energy. The surface after was relaxed from this path's end, and may not be in its lowest form.", "eV": {"r²SCAN+rVV10": -0.78, "HSE06-D3(BJ)": -0.73, "rev-vdW-DF2": -0.72, "RPBE": -1.63}, "agreement": "The slab's 3 methods with dispersion agree on the sign, and span 0.06 eV, or 8% of r²SCAN+rVV10's value. RPBE, without dispersion, has the same sign as r²SCAN+rVV10."}, {"quantity": "reaction energy to the lowest product found", "definition": "The same equation's energy, to the lowest product of a separate search over sites and conformers, which a learned potential proposed and DFT relaxed. No path to that product was calculated. This case's series take this value. Its route or site, before it relaxed: at the grafted Ta, with the molecule's hydrogen going straight to the NEt₂. In it Ta154 is bonded to N159, O121, O199, N171, O128 and O113; O199 is bonded to H201 and Ta154.", "eV": {"r²SCAN+rVV10": -0.86, "HSE06-D3(BJ)": -0.81, "rev-vdW-DF2": -0.83, "RPBE": -1.79}, "agreement": "The slab's 3 methods with dispersion agree on the sign, and span 0.05 eV, or 6% of r²SCAN+rVV10's value. RPBE, without dispersion, has the same sign as r²SCAN+rVV10."}, {"quantity": "reaction energy before anything leaves", "definition": "The energy of the path's end less that of the reactants apart.", "eV": {"r²SCAN+rVV10": -0.42, "HSE06-D3(BJ)": -0.25, "rev-vdW-DF2": -0.27, "RPBE": 0.17}, "agreement": "The slab's 3 methods with dispersion agree on the sign, and span 0.17 eV, or 40% of r²SCAN+rVV10's value. RPBE, without dispersion, has the opposite sign to r²SCAN+rVV10.", "zero_point_term_to_add_eV": {"r²SCAN+rVV10": 0.18}}, {"quantity": "desorption energy of what leaves", "definition": "The energy of the products apart less that of the path's end. It includes the surface's relaxation afterwards, and no barrier to it was searched for.", "eV": {"r²SCAN+rVV10": -0.36, "HSE06-D3(BJ)": -0.48, "rev-vdW-DF2": -0.46, "RPBE": -1.8}, "agreement": "The slab's 3 methods with dispersion agree on the sign, and span 0.12 eV, or 33% of r²SCAN+rVV10's value. RPBE, without dispersion, has the same sign as r²SCAN+rVV10."}], "notes": ["The first path began above the adsorbed complex, and had its top at +0.57 eV from the reactants apart in r²SCAN+rVV10. So the potential also drove the step's bonds from that complex, and DFT tried the lowest of those paths. This record gives the second path. The first's last energy is -0.36 eV.", "No rate is given, since the barrier or the vibrations that were calculated don't support one.", "HSE06-D3(BJ)'s exact exchange is on VASP's coarser grid (PRECFOCK = Fast). "], "states": {"about": "All of these are r²SCAN+rVV10's, unless a key names another method. An atom's number is its place in the cell, and a bonded neighbour is any atom within about 1.3 times the sum of the covalent radii, which at a saddle can be a mere contact. Energies count from the surface before the step, with any arriving gas far away. An imaginary wavenumber is from DFT's curvature along a direction that the optimiser's model gave, so its size is roughly a lower limit. Stiff vibrations are the harmonic ones above 1300 cm⁻¹, of the atoms around the reacting bonds alone. A slab's gap and edges are those of the whole thin slab at its k-points, surface states and underside included, so they aren't the material's own. Where a molecule has no bound empty level, its LUMO is a state of its box. The dipole is the whole cell's, and is positive where its positive end is on top. Bader's charges are from VASP's smooth valence density, in basins that critic2 found, and in tests lay up to 0.23 e from those of our DFT code (about 6% of Si's, and 10% of H's). ", "in_order": [{"state": "the surface before the step", "is": "a minimum", "lengths_Å": {"Ta154–N171": 2.06}, "bonded_neighbours_Å": {"Ta154": "N159 1.80, N171 2.06, N186 2.08, O121 2.02, O128 2.39, O113 2.42", "N171": "C172 1.46, C170 1.46, Ta154 2.06"}, "bader_charges_e": {"Ta154": 2.59, "N171": -1.26}, "gap_eV": {"r²SCAN+rVV10": 3.72, "HSE06-D3(BJ)": 4.3}, "band_edges_from_the_vacuum_eV": {"r²SCAN+rVV10": {"highest_filled": -4.63, "lowest_empty": -0.91}, "HSE06-D3(BJ)": {"highest_filled": -5.21, "lowest_empty": -0.91}}, "dipole_e_Å": 0.48}, {"state": "the arriving gas", "is": "a molecule of H₂O", "lengths_Å": {"O199–H200": 0.96}, "stiff_vibrations_per_cm": [1629, 3778, 3882], "bonded_neighbours_Å": {"O199": "H200 0.96, H201 0.96", "H200": "O199 0.96"}, "bader_charges_e": {"O199": -1.25, "H200": 0.62}, "homo_lumo_gap_eV": {"r²SCAN+rVV10": 7.19, "HSE06-D3(BJ)": 7.95}}, {"state": "the adsorbed complex", "is": "a minimum off the path, the lowest that was found with the gas whole, which may lie at another site", "energy_eV": -0.79, "lengths_Å": {"O199–H200": 0.99, "H200–O129": 1.68, "O199–H141": 1.92}, "bonded_neighbours_Å": {"O129": "H151 0.98, Al110 1.83, Al101 1.95", "H141": "O122 0.98", "O199": "H201 0.96, H200 0.99", "H200": "O199 0.99"}, "bader_charges_e": {"O129": -1.52, "H141": 0.67, "O199": -1.31, "H200": 0.67, "sum over the atoms from the gas": -0.02}, "gap_eV": {"r²SCAN+rVV10": 3.85, "HSE06-D3(BJ)": 4.41}, "dipole_e_Å": 0.41, "other_bonds_since_the_reactants": "O114–Ta154 formed, and O113–Ta154 parted"}, {"state": "the path's start", "is": "a minimum", "energy_eV": -0.47, "lengths_Å": {"H200–N171": 2.4, "Ta154–O199": 3.85, "O199–H200": 0.97, "Ta154–N171": 2.07}, "other_bonds_since_the_reactants": "O114–Ta154 formed, and O113–Ta154 parted"}, {"state": "saddle 1", "is": "a saddle", "energy_eV": 0.0, "lengths_Å": {"H200–N171": 1.18, "Ta154–O199": 3.48, "O199–H200": 1.36, "Ta154–N171": 2.17}, "angles_deg": {"O199–H200–N171": 167, "Ta154–N171–H200": 97, "H200–O199–Ta154": 40, "N171–Ta154–O199": 46}, "imaginary_wavenumber_per_cm": 299, "bonded_neighbours_Å": {"Ta154": "N159 1.78, N186 2.02, N171 2.17, O121 1.94, O128 2.57", "N171": "H200 1.18, C170 1.48, C172 1.48, Ta154 2.17", "O199": "H201 0.96", "H200": "N171 1.18"}, "bader_charges_e": {"Ta154": 2.56, "N171": -1.25, "O199": -1.29, "H200": 0.56}, "gap_eV": {"r²SCAN+rVV10": 3.96, "HSE06-D3(BJ)": 4.78}, "dipole_e_Å": 1.06, "other_bonds_since_the_reactants": "O113–Ta154 parted"}, {"state": "intermediate 1", "is": "a minimum", "energy_eV": -0.01, "lengths_Å": {"H200–N171": 1.08, "Ta154–O199": 3.52, "O199–H200": 1.61, "Ta154–N171": 2.21}, "other_bonds_since_the_reactants": "O113–Ta154 parted"}, {"state": "saddle 2", "is": "a saddle", "energy_eV": 0.01, "lengths_Å": {"H200–N171": 1.05, "Ta154–O199": 3.03, "O199–H200": 1.74, "Ta154–N171": 2.26}, "angles_deg": {"O199–H200–N171": 141, "Ta154–N171–H200": 90, "H200–O199–Ta154": 56, "N171–Ta154–O199": 58}, "bonded_neighbours_Å": {"Ta154": "N159 1.78, N186 2.03, N171 2.26, O121 1.94, O128 2.58, O114 2.60", "N171": "H200 1.05, C170 1.48, C172 1.49, Ta154 2.26", "O199": "H201 0.96", "H200": "N171 1.05"}, "bader_charges_e": {"Ta154": 2.57, "N171": -1.24, "O199": -1.31, "H200": 0.53}, "gap_eV": {"r²SCAN+rVV10": 3.92, "HSE06-D3(BJ)": 4.66}, "dipole_e_Å": 1.12, "other_bonds_since_the_reactants": "O114–Ta154 formed, and O113–Ta154 parted"}, {"state": "the path's end", "is": "a minimum", "energy_eV": -0.42, "lengths_Å": {"H200–N171": 1.02, "Ta154–O199": 2.09, "O199–H200": 2.05, "Ta154–N171": 2.46}, "bonded_neighbours_Å": {"Ta154": "N159 1.79, N186 2.10, N171 2.46, O121 1.92, O199 2.09", "N171": "H200 1.02, C170 1.48, C172 1.49, Ta154 2.46", "O199": "H201 0.96, Ta154 2.09", "H200": "N171 1.02"}, "bader_charges_e": {"Ta154": 2.61, "N171": -1.16, "O199": -1.28, "H200": 0.46}, "gap_eV": {"r²SCAN+rVV10": 3.87, "HSE06-D3(BJ)": 4.36}, "dipole_e_Å": 1.0, "other_bonds_since_the_reactants": "O113–Ta154 and O128–Ta154 parted"}, {"state": "the surface after the step", "is": "a minimum", "lengths_Å": {"Ta154–O199": 1.99}, "stiff_vibrations_per_cm": [3335, 3461, 3830], "bonded_neighbours_Å": {"Ta154": "N159 1.79, N186 2.06, O199 1.99, O121 2.02, O128 2.30, O114 2.30", "O199": "H201 0.96, Ta154 1.99"}, "bader_charges_e": {"Ta154": 2.67, "O199": -1.26}, "gap_eV": {"r²SCAN+rVV10": 3.98, "HSE06-D3(BJ)": 4.52}, "band_edges_from_the_vacuum_eV": {"r²SCAN+rVV10": {"highest_filled": -4.85, "lowest_empty": -0.87}, "HSE06-D3(BJ)": {"highest_filled": -5.44, "lowest_empty": -0.93}}, "dipole_e_Å": 0.46, "other_bonds_since_the_reactants": "O114–Ta154 formed, and O113–Ta154 parted"}, {"state": "the leaving gas", "is": "a molecule of C₄H₁₁N", "lengths_Å": {"H200–N171": 1.02}, "bonded_neighbours_Å": {"N171": "H200 1.02, C172 1.46, C170 1.46", "H200": "N171 1.02"}, "bader_charges_e": {"N171": -1.16, "H200": 0.4}, "homo_lumo_gap_eV": {"r²SCAN+rVV10": 5.1, "HSE06-D3(BJ)": 5.56}}]}, "structures": {"about": "Positions in Å of the reacting groups and the atoms that hold them, with the vacuum along +z. The slab is periodic in its plane, so two bonded atoms may be printed a cell apart. The minima and saddles are r²SCAN+rVV10's.", "the path's start": "O114 1.53 6.65 12.70; O121 0.67 4.29 12.61; O128 3.14 4.66 12.69; Ta154 1.43 4.82 14.39; N159 -0.09 4.89 15.36; C169 4.44 7.78 15.59; C170 4.02 6.31 15.43; N171 2.59 6.06 15.59; C172 2.14 6.51 16.90; C173 2.67 5.71 18.09; H174 4.45 8.09 16.64; H175 3.77 8.46 15.05; H176 5.47 7.91 15.21; H177 4.59 5.72 16.15; H178 4.34 5.95 14.45; H179 2.41 7.57 17.06; H180 1.05 6.47 16.91; H181 3.76 5.75 18.16; H182 2.27 6.11 19.02; H183 2.38 4.66 18.00; N186 2.17 3.02 15.07; O199 0.41 8.46 15.16; H200 1.13 7.85 14.94; H201 0.66 8.84 16.00", "saddle 1": "O114 1.56 6.64 12.64; O121 0.64 4.26 12.62; O128 3.12 4.63 12.73; Ta154 1.22 4.47 14.45; N159 -0.29 4.07 15.31; C169 3.14 8.26 15.66; C170 3.00 6.77 15.43; N171 1.62 6.26 15.62; C172 1.19 6.35 17.03; C173 2.01 5.54 18.01; H174 2.91 8.54 16.70; H175 2.50 8.82 14.98; H176 4.18 8.57 15.48; H177 3.68 6.21 16.09; H178 3.28 6.53 14.41; H179 1.19 7.41 17.33; H180 0.15 6.02 17.05; H181 3.02 5.94 18.13; H182 1.54 5.55 19.00; H183 2.09 4.50 17.68; N186 2.35 3.03 15.32; O199 -0.34 7.57 14.71; H200 0.80 6.95 15.12; H201 -0.83 7.86 15.49", "saddle 2": "O114 1.58 6.63 12.68; O121 0.63 4.28 12.63; O128 3.12 4.65 12.70; Ta154 1.21 4.73 14.42; N159 -0.26 4.38 15.36; C169 3.80 8.23 15.65; C170 3.45 6.76 15.51; N171 2.01 6.48 15.63; C172 1.49 6.69 17.01; C173 2.20 5.86 18.07; H174 3.57 8.62 16.65; H175 3.25 8.83 14.91; H176 4.87 8.38 15.50; H177 3.98 6.16 16.27; H178 3.78 6.38 14.55; H179 1.56 7.76 17.26; H180 0.43 6.43 16.98; H181 3.21 6.22 18.27; H182 1.64 5.90 19.01; H183 2.27 4.82 17.75; N186 2.30 3.26 15.29; O199 -0.23 7.40 14.57; H200 1.42 7.15 15.07; H201 -0.78 7.49 15.34", "the path's end": "O114 1.61 6.67 12.64; O121 0.59 4.30 12.69; O128 3.13 4.65 12.66; Ta154 0.96 4.67 14.54; N159 -0.50 4.00 15.34; C169 4.47 7.78 15.77; C170 3.95 6.36 15.55; N171 2.47 6.25 15.66; C172 1.99 6.60 17.02; C173 2.46 5.63 18.09; H174 4.43 8.08 16.82; H175 3.88 8.51 15.20; H176 5.51 7.84 15.44; H177 4.41 5.68 16.26; H178 4.23 6.01 14.56; H179 2.28 7.62 17.27; H180 0.90 6.59 16.97; H181 3.54 5.69 18.26; H182 1.97 5.86 19.04; H183 2.21 4.61 17.82; N186 2.17 3.09 15.24; O199 0.09 6.56 14.76; H200 2.08 6.96 15.04; H201 -0.69 6.46 15.31"}, "notes_on_the_results": {"doubts": ["What leaves is still bonded at the path's end (Ta154–N171), yet its leaving costs little or nothing. The surface's rearrangement afterwards probably hides that cost, so the desorption energy and the largest rise may be far too low.", "Another proposed path, which might be lower, came to nothing in DFT. Its hardest step came after the ligand was freed."]}, "run_times": ["search for the lowest product with the learned potential PET-MAD and D3(BJ), 2 runs (201 to 214 atoms): 912 to 1,731 s each on 16 vCPUs (AMD EPYC).", "first guesses at the step's saddles with the learned potential PET-MAD and D3(BJ), 2 runs (201 to 214 atoms): 1,231 to 1,987 s each on 16 vCPUs (AMD EPYC).", "relaxations with a learned potential, and not DFT, 3 runs (185 to 201 atoms): 31 to 88 s each on one shared H100.", "checks of the proposed structures with the learned potential PET-MAD and D3(BJ), 3 runs (201 to 214 atoms): 147 to 383 s each on 8 vCPUs (AMD EPYC, Intel Xeon).", "r²SCAN+rVV10 relaxation in VASP, with the learned potential PET-MAD choosing the steps, 20 runs (154 to 201 atoms): 555 to 6,833 s each on 32 vCPUs (AMD EPYC, Intel Xeon).", "r²SCAN+rVV10 single point in VASP, after a rough start in RPBE, 28 runs (154 to 201 atoms): 377 to 2,742 s each on 32 vCPUs (AMD EPYC, Intel Xeon).", "r²SCAN+rVV10 relaxation of a molecule in VASP, with the learned potential PET-MAD choosing the steps, 6 runs (3 to 60 atoms): 92 to 10,373 s each on 8 vCPUs (AMD EPYC, Intel Xeon).", "r²SCAN+rVV10 single point of a molecule in VASP, after a rough start in RPBE, 5 runs (3 to 60 atoms): 86 to 780 s each on 8 vCPUs (AMD EPYC, Intel Xeon).", "relaxations with the learned potential PET-MAD and D3(BJ), 2 runs (185 to 198 atoms): 324 to 558 s each on 16 vCPUs (AMD EPYC).", "search for the step's paths with the learned potential PET-MAD and D3(BJ) (201 atoms): 10,103 s on 16 vCPUs (Intel Xeon).", "searches for saddles and their ends with a learned potential, and not DFT, 3 runs (201 atoms): 30 to 709 s each on one shared H100.", "turning groups about their bonds, with no energies: 6 s on 4 vCPUs (AMD EPYC).", "r²SCAN+rVV10 search for saddles and their ends in VASP, with the learned potential PET-MAD choosing the steps, 2 runs (201 atoms): 4,874 to 27,631 s each on 32 vCPUs (AMD EPYC).", "rev-vdW-DF2 single point in VASP, after a rough start in RPBE, 10 runs (185 to 201 atoms): 916 to 2,254 s each on 16 vCPUs (AMD EPYC, Intel Xeon).", "RPBE single point in VASP, after a rough start in RPBE, 10 runs (185 to 201 atoms): 612 to 1,218 s each on 16 vCPUs (AMD EPYC, Intel Xeon).", "HSE06-D3(BJ) single point in VASP, after a rough start in RPBE, 10 runs (185 to 201 atoms): 2,838 to 10,738 s each on 32 vCPUs (AMD EPYC, Intel Xeon).", "rev-vdW-DF2 single point of a molecule in VASP, after a rough start in RPBE, 2 runs (3 to 16 atoms): 31 to 61 s each on 8 vCPUs (AMD EPYC, Intel Xeon).", "RPBE single point of a molecule in VASP, after a rough start in RPBE, 2 runs (3 to 16 atoms): 17 to 38 s each on 8 vCPUs (AMD EPYC, Intel Xeon).", "HSE06-D3(BJ) single point of a molecule in VASP, after a rough start in RPBE, 2 runs (3 to 16 atoms): 25 to 68 s each on 8 vCPUs (AMD EPYC, Intel Xeon).", "r²SCAN+rVV10 force constants by finite differences in VASP, 9 runs (185 to 201 atoms): 5,646 to 17,496 s each on 32 vCPUs (AMD EPYC, Intel Xeon).", "r²SCAN+rVV10 force constants by finite differences in VASP, 2 runs (3 to 16 atoms): 363 to 2,018 s each on 8 vCPUs (AMD EPYC, Intel Xeon).", "search for paths from the adsorbed complex with the learned potential PET-MAD and D3(BJ) (201 atoms): 4,318 s on 8 vCPUs (Intel Xeon).", "r²SCAN+rVV10 search for a saddle in VASP, with the learned potential PET-MAD choosing the steps (201 atoms): 1,179 s on 32 vCPUs (AMD EPYC)."]}